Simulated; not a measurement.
{"formula": "Zr6WIr5", "space_group": "Immm", "property": "Bader charges", "method": {"name": "r²SCAN, with Bader's analysis of the density", "program": "our DFT code", "known_error": "In our tests on over 100 crystals, our DFT code's and VASP's mean charges of an element differed by 0.01 e in the median, and by about 0.3 e at most, in perchlorates, where our DFT code's match a calculation with all the electrons."}, "notes": ["Sites are numbered by element in the order of the structure's list, and are given only where an element's atoms differ by 0.05 e or more.", "A Bader charge is not an oxidation state: in a salt it's usually smaller, and in an alloy it also counts how the atoms share the space.", "Our own script averages the atoms' charges, and gives any maximum of the density on a bond between two like atoms of a non-metal or metalloid to those atoms.", "Electrons between the atoms, as in an electride, count as an atom's unless the density has a maximum there.", "The values leave out spin–orbit coupling."], "structure": {"cell": {"a": 4.637, "b": 6.643, "c": 13.962}, "sites": [["Zr", "4g", 0, 0.2517, 0], ["Zr", "8l", 0, 0.2489, 0.334], ["W", "2b", 0, 0.5, 0.5], ["Ir", "2c", 0.5, 0.5, 0], ["Ir", "4i", 0, 0, 0.162], ["Ir", "4j", 0.5, 0, 0.325]], "relaxed_in": "r²SCAN", "starting_structure": "a calculated one from the Alexandria database"}, "values": {"mean_charges_e": {"Zr": 1.64, "W": -0.95, "Ir": -1.78}, "charges_of_unlike_sites_e": {"Zr1": 1.6, "Zr2": 1.66, "Ir1": -1.87, "Ir2": -1.78, "Ir3": -1.73}, "mean_basin_volumes_Å3": {"Zr": 12.8, "W": 21.3, "Ir": 23.4}}, "ground_state": {"method": "r²SCAN", "program": "our DFT code", "energy_above_hull_meV_per_atom": 101, "magnetic_order": "none"}, "run_times": {"this_property": ["Our DFT code, r²SCAN single point with Bader charges (12 atoms, 432 k-points): 9 s on 16 vCPUs (AMD EPYC)."]}}